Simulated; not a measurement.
{"formula": "La2FeIr2", "space_group": "Immm", "property": "altermagnetism and spin splitting", "method": {"name": "r²SCAN", "program": "dft", "known_error": "Its classing of a given order agreed with a second analysis for all 137 antiferromagnets in our tests, so it is as sure as the calculated order and structure."}, "notes": ["The values leave out spin–orbit coupling.", "The remaining notes are on the crystal's structure and ground state.", "r²SCAN puts the magnetic metals Cr, Fe and Co too low in energy beside many of their compounds, so one that has been made can seem unstable, most of all where that element is among its competing phases.", "r²SCAN can give a metal moments that are too large, or that the real one lacks, and can choose the wrong order."], "structure": {"cell": {"a": 4.164, "b": 5.902, "c": 8.898}, "sites": [["La", "4i", 0, 0, 0.3039], ["Fe", "2b", 0, 0.5, 0.5], ["Ir", "4g", 0, 0.2464, 0]], "relaxed_in": "r²SCAN", "starting_structure": "a calculated one from the Alexandria database"}, "values": {"is_altermagnet": false, "largest_spin_moment_within_a_sphere_μB": 3.08}, "ground_state": {"method": "r²SCAN", "program": "dft", "energy_above_hull_meV_per_atom": 63, "magnetic_order": "antiferromagnetic"}, "notes_on_the_results": {"notes": ["In the calculated order, spins are opposed in all of the Fe–Fe pairs at 4.16 Å and in half at 5.73 Å. The real crystal's pattern can be another.", "It isn't an altermagnet, since a translation takes one spin's atoms to the other's, which makes the two spins' bands the same at every k-point. None of the orders that were searched is one."]}}